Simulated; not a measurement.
{"formula": "BaSrCa2S4", "space_group": "Imma", "property": "surface energy and band edges", "of": {"face": "(0 0 1)", "terminations": ["S, with SrCa at 0.11 Å beneath it as cut", "BaCaS2, with S at 2.86 Å beneath it as cut"]}, "method": {"name": "r²SCAN+rVV10 on a slab, with HSE06 for the band edges that are marked so", "program": "dft", "known_error": "In our tests on ten faces, ionisation energies were on average 0.4 eV off in HSE06 and 0.8 in r²SCAN, and up to 1.1 and 1.7 too low (MgO), and seven faces' affinities 0.3 and 0.4 eV off on average, and up to 0.9 and 1.2; the surface energy is untested."}, "notes": ["The cut breaks 5.7 Ca–S (2.87 to 2.92 Å), 2.8 Ba–S (3.08 Å) and 2.8 Sr–S (3.03 Å) bonds per nm², for the two new faces together.", "The slab's two sides differ, so its energy and stress are their means, and any pair of numbers is in the order of the terminations.", "The slab is bare and stoichiometric. A learned potential (PET-OMat) chose its cut and starting positions, from which r²SCAN+rVV10 relaxed it, with its middle held. A reconstruction may have been missed.", "The remaining notes are on the crystal's structure and ground state.", "The gap in r²SCAN+rVV10 is typically 20 to 30% too narrow, by our tests."], "values": {"mean_surface_energy_J_per_m2": 0.54, "ionisation_energy_eV": [5.04, 4.53], "electron_affinity_eV": [2.54, 2.03], "ionisation_energy_hse06_eV": [5.37, 4.86], "electron_affinity_hse06_eV": [2.25, 1.74], "mean_tensile_surface_stress_averaged_over_directions_N_per_m": 1.0, "outer_atoms_move_out_from_slab_middle_A": [{"S": 0.01}, {"S": -0.03, "Ba": 0.11, "Ca": -0.18}]}, "structure": {"cell": {"a": 8.392, "b": 8.426, "c": 11.894}, "sites": [["Ba", "4c", 0.25, 0.25, 0.25], ["Sr", "4a", 0, 0, 0], ["Ca", "4b", 0, 0, 0.5], ["Ca", "4d", 0.25, 0.25, 0.75], ["S", "8h", 0, 0.019, 0.7455], ["S", "8i", 0.2414, 0.25, 0.5092]], "relaxed_in": "r²SCAN+rVV10", "starting_structure": "a calculated one from the Alexandria database", "slab": {"atoms": 48, "thickness_A": 17.8, "surface_cell": {"a": 8.39, "b": 8.43, "gamma": 90.0}}}, "ground_state": {"method": "r²SCAN+rVV10", "program": "dft", "energy_above_hull_meV_per_atom": 42, "magnetic_order": "none"}, "run_times": {"this_property": ["The learned potential PET-OMat, first guess at the structure, which DFT may not use (16 atoms): 9 s on 4 vCPUs (AMD EPYC).", "The learned potential PET-OMat, screening and relaxations of candidate slabs, 2 runs (at most 128 atoms): 48 s (1 face) and 2.8 min (12 faces) on 16 vCPUs (Intel Xeon).", "r²SCAN+rVV10 relaxation in a fixed cell, 4 runs (4 k-points, cell with vacuum): from 15 s (32 atoms, 5 steps) to 24 s (48 atoms, 4 steps) on 16 vCPUs, summing to 79 s.", "r²SCAN+rVV10 single point, 5 runs (9 k-points, cell with vacuum): from 11 s (32 atoms) to 27 s (48 atoms) on 16 vCPUs (AMD EPYC), summing to 1.8 min.", "r²SCAN+rVV10 single point, 4 runs: from 20 s (16 atoms, 45 k-points) to 34 s (32 atoms, 4 k-points, cell with vacuum) on 4 vCPUs (AMD EPYC), summing to 1.8 min.", "r²SCAN+rVV10 single point with band energies, 2 runs (48 atoms, 9 k-points, cell with vacuum): 47 s (bands at 13 k-points) and 48 s (bands at 16 k-points) on 16 vCPUs (AMD EPYC).", "r²SCAN+rVV10 single point with band energies, 2 runs (16 atoms, bands at 1 k-point): 9 s (3×3×3 k-mesh) and 9 s (16 k-points) on 4 vCPUs (AMD EPYC).", "HSE06 single point, 3 runs: from 14 s (16 atoms, 3×3×3 k-mesh) to 45 s (32 atoms, 4 k-points, cell with vacuum) on 16 vCPUs (AMD EPYC), summing to 93 s.", "Together these used 2.8 vCPU-hours.", "These runs were for 2 cuts of its faces together."]}}